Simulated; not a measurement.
{"formula": "ZrO2", "space_group": "Fm-3m", "property": "relaxed structure and ground state", "method": {"name": "rVV10", "program": "VASP 6.6.1", "in_general": "The crystal is relaxed with density functional theory in VASP, a plane-wave PAW code, using rVV10, a nonlocal van der Waals functional, with spin. DFT starts from a learned potential's guess (PET-MAD or PET-OMat) where that lies near the starting structure, and from the starting structure too where the guess goes far. A few collinear magnetic orders are tried wherever a moment survives, and the relaxation keeps the starting symmetry unless such an order lowers it. All this is at 0 K, for perfectly ordered crystals, without zero-point energy, spin–orbit coupling or a Hubbard U. VASP gives the energies, forces and stresses, and our own optimiser moves the atoms and the cell, with the stress corrected for the finite cutoff.", "caveats": ["Pure ZrO₂ is cubic only when very hot. Cubic crystals measured at room temperature usually hold Y or Ca, with O vacancies. This is the pure oxide."]}, "structure": {"cell": {"a": 5.145}, "sites": [["Zr", "4a", 0, 0, 0], ["O", "8c", 0.25, 0.25, 0.25]], "relaxed_in": "rVV10", "starting_structure": "a measured one from the Crystallography Open Database", "before_relaxation": {"space_group": "Fm-3m", "cell": {"a": 5.09}, "sites": [["Zr", "4a", 0, 0, 0], ["O", "8c", 0.25, 0.25, 0.25]]}}, "values": {"volume_Å3_per_atom": 11.35, "density_g_per_cm3": 6.01, "formation_energy_eV_per_atom": -3.596, "band_gap_eV": 3.28, "least_direct_gap_eV": 3.64, "magnetic_order": "none"}, "measured": ["Measured at an unlisted temperature: a = 5.090 Å (Katz, Journal of the American Ceramic Society 54, 531, 1971; COD 1521753). The relaxed volume is 3.3% larger."], "notes_on_the_results": {"notes": ["Relaxed ZrO₂: space group Fm-3m, 3 atoms in the primitive cell, 11.35 Å³ per atom, 6.01 g/cm³", "Neighbours: Zr has 8 O at 2.23 Å [ZrO₈ cube]. O has 4 Zr at 2.23 Å. The shortest Zr–Zr distance is 3.64 Å.", "Formation energy: −3.596 eV per atom, from hcp Zr (space group P6_3/mmc) and O₂ molecules.", "Magnetism: no moments survive from a start with parallel spins.", "Band gap (rVV10): 3.28 eV, indirect, from X to Γ. The least direct gap is 3.64 eV, at X."]}, "run_times": {"this_calculation": ["VASP, rVV10 single point, 2 runs (3 atoms): 14 s (8×8×8 k-mesh) and 17 s (5×5×5 k-mesh, spin-polarised, light settings) on 16 vCPUs (Intel Xeon).", "The learned potential PET-OMat, finite-difference Hessian to precondition DFT's relaxation (3 atoms): 8 s on 4 vCPUs (AMD EPYC).", "VASP, rVV10 relaxation (3 atoms, 5×5×5 k-mesh, 3 steps): 26 s on 16 vCPUs (Intel Xeon).", "VASP, rVV10 single point with band energies (3 atoms, 7×7×7 k-mesh, bands at 81 k-points): 18 s on 16 vCPUs (AMD EPYC).", "Together these used 21 vCPU-minutes."]}}